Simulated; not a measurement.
{"formula": "K2Cr2TiS6", "space_group": "C2/m", "property": "relaxed structure and formation energy", "method": {"name": "r²SCAN", "program": "dft", "known_error": "On compounds other than oxides and halides in our tests, it missed measured formation enthalpies by 0.06 eV per atom and volumes by 1.6% on average. Its competing phases and elements may have used any of our builds. Put on one zero, their energies agreed within 0.13 meV per atom in nine of ten, but about one magnetic run in fifty ended in another state."}, "notes": ["A learned potential took the relaxation's first steps, and DFT finished it. No distortion of lower symmetry was looked for, except any that an order of spins or orbitals brings, so the crystal may be unstable against one.", "The hull is built from a list of measured and predicted phases of these elements, in the same method. Most of those were relaxed by a learned potential and then loosely by DFT, which in a few left the potential's cell as it was.", "In our tests the cohesive energies of 22 transition metals missed by 0.4 eV per atom on average, and a compound carries its elements' errors in proportion.", "A label such as S1 counts that element's sites, in the structure's order.", "The formation energy is relative to bcc K, antiferromagnetic bcc Cr, ω-Ti (lower in r²SCAN than its usual form) and orthorhombic S₈.", "Our list of phases has no other structure of this formula, so none was compared.", "Its gap is called direct or indirect in the zone of the magnetic cell, which is twice as large as the crystal's primitive cell and folds its bands.", "r²SCAN can choose the wrong magnetic order, or give one to a crystal that really has none."], "caution": "Some of these results are doubtful; see the notes after them.", "values": {"formation_energy_eV_per_atom": -1.37, "energy_above_hull_meV_per_atom": 0, "cohesive_energy_eV_per_atom": 4.2, "band_gap_eV": 1.21, "gap_is_direct": true, "least_direct_gap_eV": 1.21, "density_g_per_cm3": 2.93, "volume_Å3_per_atom": 21.78, "magnetic_order": "antiferromagnetic", "kind_of_order_is_decided_in_this_method": false, "net_moment_μB_per_formula_unit": 0.0, "dimensions_of_bonding": 3, "is_polar": false, "nearest_neighbours_Å": {"Cr–S": 2.42, "Ti–S": 2.44, "K–S": 3.13}, "neighbours": {"K": "6 S (4 at 3.13 and 2 at 3.14 Å)", "Cr": "6 S (2 at 2.42 and 4 at 2.43 Å) [CrS₆ octahedron, angles 86 to 93°]", "Ti": "6 S (4 at 2.44 and 2 at 2.45 Å) [TiS₆ octahedron, angles 87 to 93°]", "S1": "2 Cr at 2.43 Å, 1 Ti at 2.45 Å and 2 K at 3.14 Å", "S2": "2 Cr at 2.42 and 2.43 Å, 1 Ti at 2.44 Å and 2 K at 3.13 Å"}, "shortest_distances_of_other_pairs_Å": {"K–K": 3.5, "Cr–Cr": 3.51, "Cr–Ti": 3.52}, "lowest_mixture_of_other_formulas": [{"formula": "K3Cr11S18", "space_group": "C2/m", "share_of_atoms": 0.529, "formation_energy_eV_per_atom": -1.169, "structure_is_from": "the Materials Project"}, {"formula": "K2TiS3", "space_group": "C2/c", "share_of_atoms": 0.358, "formation_energy_eV_per_atom": -1.598, "structure_is_from": "the Materials Project"}, {"formula": "KTi3S6", "space_group": "R-3", "share_of_atoms": 0.096, "formation_energy_eV_per_atom": -1.623, "structure_is_by_analogy": true}, {"formula": "K4Ti3S14", "space_group": "C2/c", "share_of_atoms": 0.017, "formation_energy_eV_per_atom": -1.162, "structure_is_from": "the Materials Project"}], "energy_above_that_mixture_meV_per_atom": -4}, "structure": {"cell": {"a": 6.09, "b": 10.589, "c": 7.702, "beta": 105.32}, "sites": [["K", "4g", 0, 0.1654, 0], ["Cr", "4h", 0, 0.3321, 0.5], ["Ti", "2c", 0, 0, 0.5], ["S", "4i", 0.278, 0, 0.321], ["S", "8j", 0.2284, 0.1668, 0.6802]], "relaxed_in": "r²SCAN", "before_relaxation": {"source": "a calculated one from the Alexandria database", "space_group": "C2/m", "cell": {"a": 6.114, "b": 10.606, "c": 7.723, "beta": 105.12}, "sites": [["K", "4g", 0, 0.1657, 0], ["Cr", "4h", 0, 0.3328, 0.5], ["Ti", "2c", 0, 0, 0.5], ["S", "4i", 0.28, 0, 0.3213], ["S", "8j", 0.228, 0.1679, 0.6784]]}}, "notes_on_the_results": {"notes": ["The lowest orders lie so close that the rougher and the final runs rank them differently, so the kind of order isn't decided.", "Through its 6 S, Cr shares edges with 3 Cr and 3 Ti. Through its 6 S, Ti shares edges with 6 Cr. That count leaves out K.", "The relaxed crystal is itself among the listed phases, one from Alexandria.", "In its magnetic order, a distortion shifts atoms by up to 0.01 Å, which is averaged out in the structure that is given.", "Without a U, the gap in r²SCAN of a compound with moments on an open d shell can be several times too narrow."]}, "run_times": {"relaxation_and_ground_state": ["The learned potential PET-OMat, first guess at the structure, which DFT may not use (11 atoms): 11 s on 4 vCPUs (Intel Xeon).", "r²SCAN single point, 10 runs: from 9 s (11 atoms, 48 k-points, spin-polarised, light settings) to 30 s (22 atoms, 20 k-points, spin-polarised, light settings) on 4 vCPUs (Intel Xeon), summing to 2.6 min.", "r²SCAN single point, 12 runs (spin-polarised): from 7 s (22 atoms, 24 k-points, light settings) to 40 s (22 atoms, 90 k-points) on 16 vCPUs (Intel Xeon), summing to 2.8 min.", "r²SCAN relaxation, 2 runs (spin-polarised): 10 s (11 atoms, 45 k-points, 5 steps) and 19 s (22 atoms, 24 k-points, 4 steps) on 16 vCPUs (Intel Xeon).", "r²SCAN single point with band energies, 2 runs (22 atoms, 90 k-points, spin-polarised): 39 s (bands at 15 k-points) and 79 s (bands at 90 k-points) on 16 vCPUs (Intel Xeon).", "Together these used 95 vCPU-minutes."]}}